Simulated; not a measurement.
{"formula": "PbCO3", "space_group": "Pnma", "property": "point defect", "of": {"defect": "Tl on Pb's site"}, "method": {"name": "DD-RSH-CAM supercell at one k-point, with the atoms held where r²SCAN left them after a search in PBEsol, and corrected for its size", "program": "VASP 6.6.1, with our DFT code for the band gap and the permittivities, and pydefect 0.10.1 for the correction", "known_error": "Four deep acceptors' levels were 0.4 to 1.2 eV deeper than measured."}, "notes": ["Charges from +1 to −1 were calculated, in a supercell of 80 atoms whose images lie 10.5 Å apart. There, at one mean-value k-point, away from Γ, VASP relaxed nine defect structures with PBEsol, and then, with r²SCAN, the best at each charge that the defect held. A relaxation stops, often at its first step in the second functional, once it is predicted to gain under 4 meV more in the first or 8 meV in the second, and that gain is counted. One that runs out of steps may have up to 50 meV left. The size correction (after Kumagai and Oba) uses a static permittivity of 20 to 34 by axis.", "Spin–orbit coupling is left out, and could move a level in the 6p shell of Tl by half an eV or more, though hardly one in its 6s shell.", "Only the nearest neighbours are listed, so longer bonds may be left out.", "In our tests on nine oxides of Zn, Cd or main-group metals, DD-RSH-CAM's gap was always wider than the measured one, by 0.7 eV on average. So this gap may be too wide, and levels may lie nearer one edge or both than is given.", "The remaining notes are on the crystal's structure and ground state.", "The gap in r²SCAN is typically 20 to 30% too narrow, by our tests.", "With spin–orbit coupling a gap in r²SCAN is usually too narrow, so it needn't be nearer the real one than the gap without."], "caution": "Some of these results are doubtful; see the notes after them.", "values": {"host_band_gap_eV": 5.91, "stable_charges": null, "transition_levels": [{"charges": "+1/-1", "above_valence_band_eV": null, "below_conduction_band_eV": null}]}, "structure": {"cell": {"a": 6.094, "b": 5.189, "c": 8.529}, "sites": [["Pb", "4c", 0.2459, 0.25, 0.0831], ["C", "4c", 0.0886, 0.25, 0.7397], ["O", "4c", 0.097, 0.25, 0.5888], ["O", "8d", 0.0906, 0.0351, 0.8155]], "relaxed_in": "r²SCAN", "starting_structure": "a calculated one from the Materials Project"}, "ground_state": {"method": "r²SCAN", "program": "our DFT code", "energy_above_hull_meV_per_atom": 0, "magnetic_order": "none"}, "notes_on_the_results": {"notes": ["VASP then ran DD-RSH-CAM on three of the defect's structures and on the perfect cell, with the atoms held. Those are the states that were stable in r²SCAN or might become so, and the hybrid hasn't tested any other charge. The valence-band top is the perfect cell's highest level, moved by r²SCAN's step from its k-point to the true top, and the gap of 5.9 eV is DD-RSH-CAM's by our DFT code. These values leave out spin–orbit coupling, which narrows the ground state's gap by 0.27 eV. DD-RSH-CAM's share of exact exchange falls from 100% at short range to 26% at long range, which is the inverse of the crystal's electronic permittivity, and is half way between at 0.4 Å.", "The study in r²SCAN has these doubts. At a charge of +1, but for the move of the valence-band top to HSE06's, holes are bound hardly more deeply than in the perfect crystal, if at all, and may lie on the host. So that charge isn't counted. Whether a charge more positive than −1 is stable isn't known, since that turns on an energy that this method can't give. The hybrid ran only on its structures, so a level beside a charge of +1 isn't settled here either.", "As the Fermi level rises through the gap, the defect's charge seems to go from +1 to −1. (+1/−1) isn't settled, and came out 2.34 eV above the valence-band top and 3.57 eV below the conduction-band bottom. It takes more than one electron at once (negative U), and there the charge 0 lies 0.42 eV higher.", "Counting from the valence-band top, the study from r²SCAN's energies, in HSE06's gap of 4.6 eV, has (+1/−1) at 1.47 eV. That puts (+1/−1) 3.16 eV below HSE06's conduction-band bottom. Not all of that study's levels are settled.", "At a charge of −1, it has 9 O at 2.81 to 2.94 Å and 3 C at 3.23 Å, where Pb had 9 O at 2.59 to 2.77 Å and 3 C at 3.09 Å. At a charge of +1, it has 7 O at 2.23 to 2.59 Å and 3 C at 2.78 to 3.07 Å, where Pb had 9 O at 2.59 to 2.77 Å and 3 C at 3.09 Å (of which 2 O are now 2.88 to 3.14 Å away).", "The remaining notes are on the crystal's structure and ground state.", "The crystal's relaxation began in space group P2_1/c with 20 atoms in the primitive cell, and ended within 0.03 Å of the higher symmetry of space group Pnma."]}, "run_times": {"this_property": ["Our DFT code, r²SCAN DFPT permittivity and Born charges with their ground state (20 atoms, 36 k-points, further k-points of its own for the field's response): 16 s on 16 vCPUs (Intel Xeon).", "Our DFT code, RPA@r²SCAN dielectric matrix at one q-point with its ground state (20 atoms, 2 k-points, 1,125 empty bands, 150 eV screening cutoff): 30 s on 16 vCPUs (Intel Xeon).", "Our DFT code, DD-RSH-CAM single point (20 atoms, 24 k-points): 42 s on 16 vCPUs (Intel Xeon).", "Our DFT code, DD-RSH-CAM's screened stand-in single point with band energies (20 atoms, 24 k-points, bands at 1 k-point): 69 s on 16 vCPUs (Intel Xeon).", "Our DFT code, r²SCAN single point, 2 runs (20 atoms): 13 s (36 k-points) and 24 s (144 k-points) on 4 vCPUs (AMD EPYC).", "Our DFT code, HSE06 single point with band energies (20 atoms, 24 k-points, bands at 1 k-point): 44 s on 16 vCPUs (AMD EPYC).", "Our DFT code, r²SCAN single point with band energies (20 atoms, 90 k-points, bands at 4 k-points): 19 s on 4 vCPUs (AMD EPYC).", "Our DFT code, r²SCAN DFPT Γ-point phonons, permittivity and Born charges with their ground state (20 atoms, 36 k-points, further k-points of its own for the field's response): 36 s on 16 vCPUs (AMD EPYC).", "pydefect, finite-size charge corrections, 10 runs: 2 to 4 s each on 4 vCPUs (AMD EPYC), summing to 22 s.", "Its runs, timed or not, include those on the perfect crystal, and the semilocal search for the defect's structures."]}}